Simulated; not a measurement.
{"series": "A molecule breaks one of a surface atom's bonds (the etchant: H₂O; the proton's relay: none; the surface: Si₀.₅Ge₀.₅(100)-(2×1), with one H on each dimer atom; the site: 5; the atom's end groups at first: (OH); the kind of bond: one to the solid; the earlier steps' gas: H₂O)", "what_changes": "the number of earlier steps on that atom, and where an atom has unlike bonds the one that breaks", "about": "These values are gathered from the members' own records, and the series may have further members that aren't given here. A pair of members is compared in the methods that have both. The methods disagree on it if two put it in opposite orders, each by more than any stated margin, and it's otherwise too close to tell if one is within that margin. Signs are counted likewise. A percentage is null where the mean size is within the margin. Agreement between methods doesn't show that they're right.", "quantities": [{"quantity": "the barrier from the lowest earlier minimum on the surface to the saddle, in eV", "methods_and_checks": ["Plane-wave PAW DFT on slabs in VASP 6.6.1, with no zero-point terms. A learned potential proposed the structures, r²SCAN+rVV10 converged them, and any other method is a single point on those. Where 17 saddles from the same search were set against experiments, mostly for small molecules on silicon and metals, r²SCAN+rVV10's energy from the gas was off by 0.38 eV on average (70% of their mean size), and too low in 16. Against seven measured activation energies of eliminations from silanes, halodisilanes and germanes in the gas, r²SCAN+rVV10 with zero-point terms was off by 0.18 eV on average (8%), and missed our mark on the changes between like reactions (0.28 eV off, or about 100% of their mean size). On those molecules ωB97M-V (7%) and CCSD(T) (5%) met our marks. The highest step of one atom's removal didn't predict the measured activation energies of eight whole etches of Si and SiO₂, and missed our mark. Three of those, all by halogens or their atoms, had a stage for which no path to a stable product was found, and the other five were off by 0.8 eV on average (about 80%). These checks, and any counts of repeated searches, are from calculations in our DFT code, another code. The quickest 26 of 28 steps that were searched afresh in both codes had the same sort of outcome, though in one a search found only a part of the path. Their r²SCAN+rVV10 barriers and other energies differed by a mean 0.018 eV (under 2%), and by at most 0.05 eV but for two reaction energies (0.13 and 0.28 eV), whose searches probably found different products. The other 2 weren't compared. RPBE has no dispersion term, so can put a state that dispersion binds, as it does a large adsorbed molecule, far too high. The methods' agreement is therefore also counted without it. A value “on a cluster” is a hybrid's on the slab, corrected to the named method on a cluster that is cut from it, and so isn't independent of that hybrid's."], "members": [{"member": "0, (*Ge)(*Si)(*SiH)Ge(OH), bond to *Ge (a back bond)", "note": "Its own record lists a doubt.", "r²SCAN+rVV10": 1.76, "HSE06-D3(BJ)": 1.91, "rev-vdW-DF2": 1.72, "RPBE": 1.82, "ωB97M-V on a cluster": 1.95}, {"member": "0, (*Ge)(*Si)(*SiH)Ge(OH), bond to *Si (a back bond)", "note": "Its own record lists a doubt.", "r²SCAN+rVV10": 1.8, "HSE06-D3(BJ)": 1.89, "rev-vdW-DF2": 1.73, "RPBE": 1.76, "ωB97M-V on a cluster": 1.97}, {"member": "0, (*Ge)(*Si)(*SiH)Ge(OH), bond to *SiH (a dimer bond)", "note": "Its own record lists a doubt.", "r²SCAN+rVV10": 1.41, "HSE06-D3(BJ)": 1.43, "rev-vdW-DF2": 1.31, "RPBE": 1.39, "ωB97M-V on a cluster": 1.49}, {"member": "1, (*Ge)(*Si)Ge(OH)₂, bond to *Ge (a back bond)", "note": "Its own record lists a doubt.", "r²SCAN+rVV10": 1.65, "HSE06-D3(BJ)": 1.78, "rev-vdW-DF2": 1.66, "RPBE": 1.74, "ωB97M-V on a cluster": 1.81}, {"member": "1, (*Ge)(*Si)Ge(OH)₂, bond to *Si (a back bond)", "note": "Its own record lists a doubt.", "r²SCAN+rVV10": 1.73, "CCSD(T) on a cluster": 1.92, "HSE06-D3(BJ)": 1.72, "rev-vdW-DF2": 1.63, "RPBE": 1.67, "ωB97M-V on a cluster": 1.77}, {"member": "2, (*Si)Ge(OH)₃, bond to *Si (a back bond)", "note": "Its own record lists a doubt. Earlier steps left its group in a pit, and the value includes the relief of any strain there.", "r²SCAN+rVV10": 1.98, "CCSD(T) on a cluster": 2.19, "HSE06-D3(BJ)": 1.99, "rev-vdW-DF2": 1.91, "RPBE": 1.8, "ωB97M-V on a cluster": 2.12}], "agreement": {"margin": 0.03, "all methods but RPBE and ωB97M-V on a cluster and CCSD(T) on a cluster": {"on_each_member's_sign": {"agree": 6, "disagree": 0}, "on_each_pair's_order": {"agree": 12, "disagree": 1, "too_close_to_tell": 2}}, "all methods": {"on_each_member's_sign": {"agree": 6, "disagree": 0}, "on_each_pair's_order": {"agree": 10, "disagree": 2, "too_close_to_tell": 3}}, "HSE06-D3(BJ) against r²SCAN+rVV10": {"on_each_member's_sign": {"agree": 6, "disagree": 0}, "on_each_pair's_order": {"agree": 12, "disagree": 1, "too_close_to_tell": 2}, "mean_difference": 0.065, "mean_absolute_difference_as_percent_of_the_mean_size": 4.0, "mean_absolute_difference_in_changes_between_members_as_percent_of_their_mean_size": 36.9}, "rev-vdW-DF2 against r²SCAN+rVV10": {"on_each_member's_sign": {"agree": 6, "disagree": 0}, "on_each_pair's_order": {"agree": 12, "disagree": 0, "too_close_to_tell": 3}, "mean_difference": -0.0617, "mean_absolute_difference_as_percent_of_the_mean_size": 3.8, "mean_absolute_difference_in_changes_between_members_as_percent_of_their_mean_size": 21.9}, "RPBE against r²SCAN+rVV10": {"on_each_member's_sign": {"agree": 6, "disagree": 0}, "on_each_pair's_order": {"agree": 10, "disagree": 2, "too_close_to_tell": 3}, "mean_difference": -0.025, "mean_absolute_difference_as_percent_of_the_mean_size": 4.4, "mean_absolute_difference_in_changes_between_members_as_percent_of_their_mean_size": 52.0}, "ωB97M-V on a cluster against r²SCAN+rVV10": {"on_each_member's_sign": {"agree": 6, "disagree": 0}, "on_each_pair's_order": {"agree": 12, "disagree": 1, "too_close_to_tell": 2}, "mean_difference": 0.13, "mean_absolute_difference_as_percent_of_the_mean_size": 7.6, "mean_absolute_difference_in_changes_between_members_as_percent_of_their_mean_size": 31.2}, "CCSD(T) on a cluster against r²SCAN+rVV10": {"on_each_member's_sign": {"agree": 2, "disagree": 0}, "on_each_pair's_order": {"agree": 1, "disagree": 0}, "mean_difference": 0.2, "mean_absolute_difference_as_percent_of_the_mean_size": 10.8, "mean_absolute_difference_in_changes_between_members_as_percent_of_their_mean_size": 8.0}}}, {"quantity": "the largest rise on the whole way from the reactants to the products, any desorption included, in eV", "methods_and_checks": ["Plane-wave PAW DFT on slabs in VASP 6.6.1, with no zero-point terms. A learned potential proposed the structures, r²SCAN+rVV10 converged them, and any other method is a single point on those. Where 17 saddles from the same search were set against experiments, mostly for small molecules on silicon and metals, r²SCAN+rVV10's energy from the gas was off by 0.38 eV on average (70% of their mean size), and too low in 16. Against seven measured activation energies of eliminations from silanes, halodisilanes and germanes in the gas, r²SCAN+rVV10 with zero-point terms was off by 0.18 eV on average (8%), and missed our mark on the changes between like reactions (0.28 eV off, or about 100% of their mean size). On those molecules ωB97M-V (7%) and CCSD(T) (5%) met our marks. The highest step of one atom's removal didn't predict the measured activation energies of eight whole etches of Si and SiO₂, and missed our mark. Three of those, all by halogens or their atoms, had a stage for which no path to a stable product was found, and the other five were off by 0.8 eV on average (about 80%). These checks, and any counts of repeated searches, are from calculations in our DFT code, another code. The quickest 26 of 28 steps that were searched afresh in both codes had the same sort of outcome, though in one a search found only a part of the path. Their r²SCAN+rVV10 barriers and other energies differed by a mean 0.018 eV (under 2%), and by at most 0.05 eV but for two reaction energies (0.13 and 0.28 eV), whose searches probably found different products. The other 2 weren't compared. RPBE has no dispersion term, so can put a state that dispersion binds, as it does a large adsorbed molecule, far too high. The methods' agreement is therefore also counted without it. A value “on a cluster” is a hybrid's on the slab, corrected to the named method on a cluster that is cut from it, and so isn't independent of that hybrid's."], "members": [{"member": "0, (*Ge)(*Si)(*SiH)Ge(OH), bond to *Ge (a back bond)", "note": "Its own record lists a doubt.", "r²SCAN+rVV10": 1.76, "HSE06-D3(BJ)": 1.91, "rev-vdW-DF2": 1.72, "RPBE": 1.82, "ωB97M-V on a cluster": 1.95}, {"member": "0, (*Ge)(*Si)(*SiH)Ge(OH), bond to *Si (a back bond)", "note": "Its own record lists a doubt.", "r²SCAN+rVV10": 1.8, "HSE06-D3(BJ)": 1.89, "rev-vdW-DF2": 1.73, "RPBE": 1.76, "ωB97M-V on a cluster": 1.97}, {"member": "0, (*Ge)(*Si)(*SiH)Ge(OH), bond to *SiH (a dimer bond)", "note": "Its own record lists a doubt.", "r²SCAN+rVV10": 1.41, "HSE06-D3(BJ)": 1.43, "rev-vdW-DF2": 1.31, "RPBE": 1.39, "ωB97M-V on a cluster": 1.49}, {"member": "1, (*Ge)(*Si)Ge(OH)₂, bond to *Ge (a back bond)", "note": "Its own record lists a doubt.", "r²SCAN+rVV10": 1.65, "HSE06-D3(BJ)": 1.78, "rev-vdW-DF2": 1.66, "RPBE": 1.74, "ωB97M-V on a cluster": 1.81}, {"member": "1, (*Ge)(*Si)Ge(OH)₂, bond to *Si (a back bond)", "note": "Its own record lists a doubt.", "r²SCAN+rVV10": 1.73, "CCSD(T) on a cluster": 1.92, "HSE06-D3(BJ)": 1.72, "rev-vdW-DF2": 1.63, "RPBE": 1.67, "ωB97M-V on a cluster": 1.77}, {"member": "2, (*Si)Ge(OH)₃, bond to *Si (a back bond)", "note": "Its own record lists a doubt. Earlier steps left its group in a pit, and the value includes the relief of any strain there.", "r²SCAN+rVV10": 1.98, "CCSD(T) on a cluster": 2.19, "HSE06-D3(BJ)": 1.99, "rev-vdW-DF2": 1.91, "RPBE": 1.8, "ωB97M-V on a cluster": 2.12}], "agreement": {"margin": 0.03, "all methods but RPBE and ωB97M-V on a cluster and CCSD(T) on a cluster": {"on_each_member's_sign": {"agree": 6, "disagree": 0}, "on_each_pair's_order": {"agree": 12, "disagree": 1, "too_close_to_tell": 2}}, "all methods": {"on_each_member's_sign": {"agree": 6, "disagree": 0}, "on_each_pair's_order": {"agree": 10, "disagree": 2, "too_close_to_tell": 3}}, "HSE06-D3(BJ) against r²SCAN+rVV10": {"on_each_member's_sign": {"agree": 6, "disagree": 0}, "on_each_pair's_order": {"agree": 12, "disagree": 1, "too_close_to_tell": 2}, "mean_difference": 0.065, "mean_absolute_difference_as_percent_of_the_mean_size": 4.0, "mean_absolute_difference_in_changes_between_members_as_percent_of_their_mean_size": 36.9}, "rev-vdW-DF2 against r²SCAN+rVV10": {"on_each_member's_sign": {"agree": 6, "disagree": 0}, "on_each_pair's_order": {"agree": 12, "disagree": 0, "too_close_to_tell": 3}, "mean_difference": -0.0617, "mean_absolute_difference_as_percent_of_the_mean_size": 3.8, "mean_absolute_difference_in_changes_between_members_as_percent_of_their_mean_size": 21.9}, "RPBE against r²SCAN+rVV10": {"on_each_member's_sign": {"agree": 6, "disagree": 0}, "on_each_pair's_order": {"agree": 10, "disagree": 2, "too_close_to_tell": 3}, "mean_difference": -0.025, "mean_absolute_difference_as_percent_of_the_mean_size": 4.4, "mean_absolute_difference_in_changes_between_members_as_percent_of_their_mean_size": 52.0}, "ωB97M-V on a cluster against r²SCAN+rVV10": {"on_each_member's_sign": {"agree": 6, "disagree": 0}, "on_each_pair's_order": {"agree": 12, "disagree": 1, "too_close_to_tell": 2}, "mean_difference": 0.13, "mean_absolute_difference_as_percent_of_the_mean_size": 7.6, "mean_absolute_difference_in_changes_between_members_as_percent_of_their_mean_size": 31.2}, "CCSD(T) on a cluster against r²SCAN+rVV10": {"on_each_member's_sign": {"agree": 2, "disagree": 0}, "on_each_pair's_order": {"agree": 1, "disagree": 0}, "mean_difference": 0.2, "mean_absolute_difference_as_percent_of_the_mean_size": 10.8, "mean_absolute_difference_in_changes_between_members_as_percent_of_their_mean_size": 8.0}}}, {"quantity": "the saddle's energy from the gas, in eV", "methods_and_checks": ["Plane-wave PAW DFT on slabs in VASP 6.6.1, with no zero-point terms. A learned potential proposed the structures, r²SCAN+rVV10 converged them, and any other method is a single point on those. Where 17 saddles from the same search were set against experiments, mostly for small molecules on silicon and metals, r²SCAN+rVV10's energy from the gas was off by 0.38 eV on average (70% of their mean size), and too low in 16. Against seven measured activation energies of eliminations from silanes, halodisilanes and germanes in the gas, r²SCAN+rVV10 with zero-point terms was off by 0.18 eV on average (8%), and missed our mark on the changes between like reactions (0.28 eV off, or about 100% of their mean size). On those molecules ωB97M-V (7%) and CCSD(T) (5%) met our marks. The highest step of one atom's removal didn't predict the measured activation energies of eight whole etches of Si and SiO₂, and missed our mark. Three of those, all by halogens or their atoms, had a stage for which no path to a stable product was found, and the other five were off by 0.8 eV on average (about 80%). These checks, and any counts of repeated searches, are from calculations in our DFT code, another code. The quickest 26 of 28 steps that were searched afresh in both codes had the same sort of outcome, though in one a search found only a part of the path. Their r²SCAN+rVV10 barriers and other energies differed by a mean 0.018 eV (under 2%), and by at most 0.05 eV but for two reaction energies (0.13 and 0.28 eV), whose searches probably found different products. The other 2 weren't compared. RPBE has no dispersion term, so can put a state that dispersion binds, as it does a large adsorbed molecule, far too high. The methods' agreement is therefore also counted without it. A value “on a cluster” is a hybrid's on the slab, corrected to the named method on a cluster that is cut from it, and so isn't independent of that hybrid's."], "members": [{"member": "0, (*Ge)(*Si)(*SiH)Ge(OH), bond to *Ge (a back bond)", "note": "Its own record lists a doubt.", "r²SCAN+rVV10": 1.26, "HSE06-D3(BJ)": 1.45, "rev-vdW-DF2": 1.26, "RPBE": 1.75, "ωB97M-V on a cluster": 1.47}, {"member": "0, (*Ge)(*Si)(*SiH)Ge(OH), bond to *Si (a back bond)", "note": "Its own record lists a doubt.", "r²SCAN+rVV10": 1.3, "HSE06-D3(BJ)": 1.43, "rev-vdW-DF2": 1.27, "RPBE": 1.74, "ωB97M-V on a cluster": 1.5}, {"member": "0, (*Ge)(*Si)(*SiH)Ge(OH), bond to *SiH (a dimer bond)", "note": "Its own record lists a doubt.", "r²SCAN+rVV10": 0.9, "HSE06-D3(BJ)": 0.97, "rev-vdW-DF2": 0.85, "RPBE": 1.36, "ωB97M-V on a cluster": 1.03}, {"member": "1, (*Ge)(*Si)Ge(OH)₂, bond to *Ge (a back bond)", "note": "Its own record lists a doubt.", "r²SCAN+rVV10": 1.13, "HSE06-D3(BJ)": 1.31, "rev-vdW-DF2": 1.18, "RPBE": 1.55, "ωB97M-V on a cluster": 1.35}, {"member": "1, (*Ge)(*Si)Ge(OH)₂, bond to *Si (a back bond)", "note": "Its own record lists a doubt.", "r²SCAN+rVV10": 1.21, "CCSD(T) on a cluster": 1.48, "HSE06-D3(BJ)": 1.26, "rev-vdW-DF2": 1.15, "RPBE": 1.48, "ωB97M-V on a cluster": 1.32}, {"member": "2, (*Si)Ge(OH)₃, bond to *Si (a back bond)", "note": "Its own record lists a doubt. Earlier steps left its group in a pit, and the value includes the relief of any strain there.", "r²SCAN+rVV10": 1.49, "CCSD(T) on a cluster": 1.77, "HSE06-D3(BJ)": 1.55, "rev-vdW-DF2": 1.47, "RPBE": 1.64, "ωB97M-V on a cluster": 1.69}], "agreement": {"margin": 0.03, "all methods but RPBE and ωB97M-V on a cluster and CCSD(T) on a cluster": {"on_each_member's_sign": {"agree": 6, "disagree": 0}, "on_each_pair's_order": {"agree": 13, "disagree": 1, "too_close_to_tell": 1}}, "all methods": {"on_each_member's_sign": {"agree": 6, "disagree": 0}, "on_each_pair's_order": {"agree": 11, "disagree": 3, "too_close_to_tell": 1}}, "HSE06-D3(BJ) against r²SCAN+rVV10": {"on_each_member's_sign": {"agree": 6, "disagree": 0}, "on_each_pair's_order": {"agree": 13, "disagree": 1, "too_close_to_tell": 1}, "mean_difference": 0.113, "mean_absolute_difference_as_percent_of_the_mean_size": 9.3, "mean_absolute_difference_in_changes_between_members_as_percent_of_their_mean_size": 31.9}, "rev-vdW-DF2 against r²SCAN+rVV10": {"on_each_member's_sign": {"agree": 6, "disagree": 0}, "on_each_pair's_order": {"agree": 13, "disagree": 0, "too_close_to_tell": 2}, "mean_difference": -0.0183, "mean_absolute_difference_as_percent_of_the_mean_size": 2.9, "mean_absolute_difference_in_changes_between_members_as_percent_of_their_mean_size": 20.2}, "RPBE against r²SCAN+rVV10": {"on_each_member's_sign": {"agree": 6, "disagree": 0}, "on_each_pair's_order": {"agree": 11, "disagree": 3, "too_close_to_tell": 1}, "mean_difference": 0.372, "mean_absolute_difference_as_percent_of_the_mean_size": 30.6, "mean_absolute_difference_in_changes_between_members_as_percent_of_their_mean_size": 65.2}, "ωB97M-V on a cluster against r²SCAN+rVV10": {"on_each_member's_sign": {"agree": 6, "disagree": 0}, "on_each_pair's_order": {"agree": 13, "disagree": 0, "too_close_to_tell": 2}, "mean_difference": 0.178, "mean_absolute_difference_as_percent_of_the_mean_size": 14.7, "mean_absolute_difference_in_changes_between_members_as_percent_of_their_mean_size": 22.5}, "CCSD(T) on a cluster against r²SCAN+rVV10": {"on_each_member's_sign": {"agree": 2, "disagree": 0}, "on_each_pair's_order": {"agree": 1, "disagree": 0}, "mean_difference": 0.275, "mean_absolute_difference_as_percent_of_the_mean_size": 20.4, "mean_absolute_difference_in_changes_between_members_as_percent_of_their_mean_size": 3.6}}}, {"quantity": "the adsorption energy, in eV", "methods_and_checks": ["Plane-wave PAW DFT on slabs in VASP 6.6.1, with no zero-point terms. A learned potential proposed the structures, r²SCAN+rVV10 converged them, and any other method is a single point on those. Where 17 saddles from the same search were set against experiments, mostly for small molecules on silicon and metals, r²SCAN+rVV10's energy from the gas was off by 0.38 eV on average (70% of their mean size), and too low in 16. Against seven measured activation energies of eliminations from silanes, halodisilanes and germanes in the gas, r²SCAN+rVV10 with zero-point terms was off by 0.18 eV on average (8%), and missed our mark on the changes between like reactions (0.28 eV off, or about 100% of their mean size). On those molecules ωB97M-V (7%) and CCSD(T) (5%) met our marks. The highest step of one atom's removal didn't predict the measured activation energies of eight whole etches of Si and SiO₂, and missed our mark. Three of those, all by halogens or their atoms, had a stage for which no path to a stable product was found, and the other five were off by 0.8 eV on average (about 80%). These checks, and any counts of repeated searches, are from calculations in our DFT code, another code. The quickest 26 of 28 steps that were searched afresh in both codes had the same sort of outcome, though in one a search found only a part of the path. Their r²SCAN+rVV10 barriers and other energies differed by a mean 0.018 eV (under 2%), and by at most 0.05 eV but for two reaction energies (0.13 and 0.28 eV), whose searches probably found different products. The other 2 weren't compared. RPBE has no dispersion term, so can put a state that dispersion binds, as it does a large adsorbed molecule, far too high. The methods' agreement is therefore also counted without it. A value “on a cluster” is a hybrid's on the slab, corrected to the named method on a cluster that is cut from it, and so isn't independent of that hybrid's."], "members": [{"member": "0, (*Ge)(*Si)(*SiH)Ge(OH), bond to *Ge (a back bond)", "note": "Its own record lists a doubt.", "r²SCAN+rVV10": -0.5, "HSE06-D3(BJ)": -0.46, "rev-vdW-DF2": -0.46, "RPBE": -0.07, "ωB97M-V on a cluster": -0.48}, {"member": "0, (*Ge)(*Si)(*SiH)Ge(OH), bond to *Si (a back bond)", "note": "Its own record lists a doubt.", "r²SCAN+rVV10": -0.5, "HSE06-D3(BJ)": -0.45, "rev-vdW-DF2": -0.46, "RPBE": -0.02, "ωB97M-V on a cluster": -0.47}, {"member": "0, (*Ge)(*Si)(*SiH)Ge(OH), bond to *SiH (a dimer bond)", "note": "Its own record lists a doubt.", "r²SCAN+rVV10": -0.5, "HSE06-D3(BJ)": -0.46, "rev-vdW-DF2": -0.46, "RPBE": -0.03, "ωB97M-V on a cluster": -0.46}, {"member": "1, (*Ge)(*Si)Ge(OH)₂, bond to *Ge (a back bond)", "note": "Its own record lists a doubt.", "r²SCAN+rVV10": -0.52, "HSE06-D3(BJ)": -0.47, "rev-vdW-DF2": -0.48, "RPBE": -0.19, "ωB97M-V on a cluster": -0.46}, {"member": "1, (*Ge)(*Si)Ge(OH)₂, bond to *Si (a back bond)", "note": "Its own record lists a doubt.", "r²SCAN+rVV10": -0.52, "CCSD(T) on a cluster": -0.44, "HSE06-D3(BJ)": -0.47, "rev-vdW-DF2": -0.48, "RPBE": -0.19, "ωB97M-V on a cluster": -0.45}, {"member": "2, (*Si)Ge(OH)₃, bond to *Si (a back bond)", "note": "Its own record lists a doubt. Earlier steps left its group in a pit, and the value includes the relief of any strain there.", "r²SCAN+rVV10": -0.5, "CCSD(T) on a cluster": -0.41, "HSE06-D3(BJ)": -0.44, "rev-vdW-DF2": -0.45, "RPBE": -0.16, "ωB97M-V on a cluster": -0.43}], "agreement": {"margin": 0.03, "all methods but RPBE and ωB97M-V on a cluster and CCSD(T) on a cluster": {"on_each_member's_sign": {"agree": 6, "disagree": 0}, "on_each_pair's_order": {"agree": 0, "disagree": 0, "too_close_to_tell": 15}}, "all methods": {"on_each_member's_sign": {"agree": 4, "disagree": 0, "too_close_to_tell": 2}, "on_each_pair's_order": {"agree": 0, "disagree": 2, "too_close_to_tell": 13}}, "HSE06-D3(BJ) against r²SCAN+rVV10": {"on_each_member's_sign": {"agree": 6, "disagree": 0}, "on_each_pair's_order": {"agree": 0, "disagree": 0, "too_close_to_tell": 15}, "mean_difference": 0.0483, "mean_absolute_difference_as_percent_of_the_mean_size": 9.5, "mean_absolute_difference_in_changes_between_members_as_percent_of_their_mean_size": null}, "rev-vdW-DF2 against r²SCAN+rVV10": {"on_each_member's_sign": {"agree": 6, "disagree": 0}, "on_each_pair's_order": {"agree": 0, "disagree": 0, "too_close_to_tell": 15}, "mean_difference": 0.0417, "mean_absolute_difference_as_percent_of_the_mean_size": 8.2, "mean_absolute_difference_in_changes_between_members_as_percent_of_their_mean_size": null}, "RPBE against r²SCAN+rVV10": {"on_each_member's_sign": {"agree": 4, "disagree": 0, "too_close_to_tell": 2}, "on_each_pair's_order": {"agree": 0, "disagree": 0, "too_close_to_tell": 15}, "mean_difference": 0.397, "mean_absolute_difference_as_percent_of_the_mean_size": 78.3, "mean_absolute_difference_in_changes_between_members_as_percent_of_their_mean_size": null}, "ωB97M-V on a cluster against r²SCAN+rVV10": {"on_each_member's_sign": {"agree": 6, "disagree": 0}, "on_each_pair's_order": {"agree": 0, "disagree": 0, "too_close_to_tell": 15}, "mean_difference": 0.0483, "mean_absolute_difference_as_percent_of_the_mean_size": 9.5, "mean_absolute_difference_in_changes_between_members_as_percent_of_their_mean_size": null}, "CCSD(T) on a cluster against r²SCAN+rVV10": {"on_each_member's_sign": {"agree": 2, "disagree": 0}, "on_each_pair's_order": {"agree": 0, "disagree": 0, "too_close_to_tell": 1}, "mean_difference": 0.085, "mean_absolute_difference_as_percent_of_the_mean_size": 16.7, "mean_absolute_difference_in_changes_between_members_as_percent_of_their_mean_size": null}}}, {"quantity": "the reaction energy, in eV", "methods_and_checks": ["Plane-wave PAW DFT on slabs in VASP 6.6.1, with no zero-point terms. A learned potential proposed the structures, r²SCAN+rVV10 converged them, and any other method is a single point on those. Where 17 saddles from the same search were set against experiments, mostly for small molecules on silicon and metals, r²SCAN+rVV10's energy from the gas was off by 0.38 eV on average (70% of their mean size), and too low in 16. Against seven measured activation energies of eliminations from silanes, halodisilanes and germanes in the gas, r²SCAN+rVV10 with zero-point terms was off by 0.18 eV on average (8%), and missed our mark on the changes between like reactions (0.28 eV off, or about 100% of their mean size). On those molecules ωB97M-V (7%) and CCSD(T) (5%) met our marks. The highest step of one atom's removal didn't predict the measured activation energies of eight whole etches of Si and SiO₂, and missed our mark. Three of those, all by halogens or their atoms, had a stage for which no path to a stable product was found, and the other five were off by 0.8 eV on average (about 80%). These checks, and any counts of repeated searches, are from calculations in our DFT code, another code. The quickest 26 of 28 steps that were searched afresh in both codes had the same sort of outcome, though in one a search found only a part of the path. Their r²SCAN+rVV10 barriers and other energies differed by a mean 0.018 eV (under 2%), and by at most 0.05 eV but for two reaction energies (0.13 and 0.28 eV), whose searches probably found different products. The other 2 weren't compared. RPBE has no dispersion term, so can put a state that dispersion binds, as it does a large adsorbed molecule, far too high. The methods' agreement is therefore also counted without it. A value “on a cluster” is a hybrid's on the slab, corrected to the named method on a cluster that is cut from it, and so isn't independent of that hybrid's."], "members": [{"member": "0, (*Ge)(*Si)(*SiH)Ge(OH), bond to *Ge (a back bond)", "note": "Its own record lists a doubt.", "r²SCAN+rVV10": 0.51, "HSE06-D3(BJ)": 0.68, "rev-vdW-DF2": 0.57, "RPBE": 1.01, "ωB97M-V on a cluster": 0.55}, {"member": "0, (*Ge)(*Si)(*SiH)Ge(OH), bond to *Si (a back bond)", "note": "Its own record lists a doubt.", "r²SCAN+rVV10": 0.25, "HSE06-D3(BJ)": 0.43, "rev-vdW-DF2": 0.28, "RPBE": 0.71, "ωB97M-V on a cluster": 0.29}, {"member": "0, (*Ge)(*Si)(*SiH)Ge(OH), bond to *SiH (a dimer bond)", "note": "Its own record lists a doubt.", "r²SCAN+rVV10": -0.4, "HSE06-D3(BJ)": -0.26, "rev-vdW-DF2": -0.31, "RPBE": 0.23, "ωB97M-V on a cluster": -0.41}, {"member": "1, (*Ge)(*Si)Ge(OH)₂, bond to *Ge (a back bond)", "note": "Its own record lists a doubt.", "r²SCAN+rVV10": 0.23, "HSE06-D3(BJ)": 0.38, "rev-vdW-DF2": 0.35, "RPBE": 0.78, "ωB97M-V on a cluster": 0.24}, {"member": "1, (*Ge)(*Si)Ge(OH)₂, bond to *Si (a back bond)", "note": "Its own record lists a doubt.", "r²SCAN+rVV10": -0.02, "CCSD(T) on a cluster": 0.03, "HSE06-D3(BJ)": 0.14, "rev-vdW-DF2": 0.05, "RPBE": 0.44, "ωB97M-V on a cluster": -0.03}, {"member": "2, (*Si)Ge(OH)₃, bond to *Si (a back bond)", "note": "Its own record lists a doubt. Earlier steps left its group in a pit, and the value includes the relief of any strain there.", "r²SCAN+rVV10": 0.05, "CCSD(T) on a cluster": 0.0, "HSE06-D3(BJ)": 0.17, "rev-vdW-DF2": 0.12, "RPBE": -0.67, "ωB97M-V on a cluster": 0.04}], "agreement": {"margin": 0.03, "all methods but RPBE and ωB97M-V on a cluster and CCSD(T) on a cluster": {"on_each_member's_sign": {"agree": 5, "disagree": 0, "too_close_to_tell": 1}, "on_each_pair's_order": {"agree": 13, "disagree": 1, "too_close_to_tell": 1}}, "all methods": {"on_each_member's_sign": {"agree": 3, "disagree": 2, "too_close_to_tell": 1}, "on_each_pair's_order": {"agree": 12, "disagree": 3}}, "HSE06-D3(BJ) against r²SCAN+rVV10": {"on_each_member's_sign": {"agree": 5, "disagree": 0, "too_close_to_tell": 1}, "on_each_pair's_order": {"agree": 13, "disagree": 0, "too_close_to_tell": 2}, "mean_difference": 0.153, "mean_absolute_difference_as_percent_of_the_mean_size": 63.0, "mean_absolute_difference_in_changes_between_members_as_percent_of_their_mean_size": 7.2}, "rev-vdW-DF2 against r²SCAN+rVV10": {"on_each_member's_sign": {"agree": 5, "disagree": 0, "too_close_to_tell": 1}, "on_each_pair's_order": {"agree": 14, "disagree": 0, "too_close_to_tell": 1}, "mean_difference": 0.0733, "mean_absolute_difference_as_percent_of_the_mean_size": 30.1, "mean_absolute_difference_in_changes_between_members_as_percent_of_their_mean_size": 9.7}, "RPBE against r²SCAN+rVV10": {"on_each_member's_sign": {"agree": 3, "disagree": 2, "too_close_to_tell": 1}, "on_each_pair's_order": {"agree": 12, "disagree": 2, "too_close_to_tell": 1}, "mean_difference": 0.313, "mean_absolute_difference_as_percent_of_the_mean_size": 227.4, "mean_absolute_difference_in_changes_between_members_as_percent_of_their_mean_size": 127.4}, "ωB97M-V on a cluster against r²SCAN+rVV10": {"on_each_member's_sign": {"agree": 5, "disagree": 0, "too_close_to_tell": 1}, "on_each_pair's_order": {"agree": 14, "disagree": 0, "too_close_to_tell": 1}, "mean_difference": 0.01, "mean_absolute_difference_as_percent_of_the_mean_size": 8.2, "mean_absolute_difference_in_changes_between_members_as_percent_of_their_mean_size": 7.6}, "CCSD(T) on a cluster against r²SCAN+rVV10": {"on_each_member's_sign": {"agree": 0, "disagree": 0, "too_close_to_tell": 2}, "on_each_pair's_order": {"agree": 0, "disagree": 0, "too_close_to_tell": 1}, "mean_difference": 0.0, "mean_absolute_difference_as_percent_of_the_mean_size": 142.9, "mean_absolute_difference_in_changes_between_members_as_percent_of_their_mean_size": 142.9}}}]}